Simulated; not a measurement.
{"series": "AlI3* + NiCl2* → AlClI3* + NiCl*, on the clean faces of conductors", "what_changes": "the face", "about": "These values are gathered from the members' own records, and the series may have further members that aren't given here. A pair of members is compared in the methods that have both. The methods disagree on it if two put it in opposite orders, each by more than any stated margin, and it's otherwise too close to tell if one is within that margin. Signs are counted likewise. A percentage is null where the mean size is within the margin. Agreement between methods doesn't show that they're right.", "quantities": [{"quantity": "the reaction's energy, in eV", "methods_and_checks": ["Plane-wave PAW DFT. rev-vdW-DF2 made the structures and vibrations, from starts that learned potentials proposed, and r²SCAN+rVV10, optB88-vdW and RPBE are single points on those structures. optB88-vdW is close kin to rev-vdW-DF2, so their agreement shows little, and RPBE has no dispersion, so it binds large fragments too weakly. A star marks what is adsorbed. Each fragment is alone in its cell on a clean face, where a film that grows is crowded and rough. Energies are electronic, with no zero-point energy unless they say so. Against 9 binding energies of H, O and small molecules on Ru, Rh and Ir, derived from measurements, the mean absolute error was 0.33 eV (29% of the mean size) in rev-vdW-DF2, 0.49 (43%) in r²SCAN+rVV10, 0.33 (29%) in optB88-vdW and 0.29 (25%) in RPBE. In rev-vdW-DF2, all of them were too strong. RPBE's error is mostly that of NH₃ and two alkanes, which it binds too weakly or not at all. In rev-vdW-DF2, 7 differences between them of over 0.2 eV (0.61 on average) were 25% off, and 100% had the right sign. So rev-vdW-DF2 missed our pass mark (0.2 eV and 25%, with differences under 50% off and 85% right in sign). Trends between faces are barely tested. No measured case had a halogen, a precursor or a large ligand, or was on Mo or a compound. In all 26 whole reactions that were checked against tabulated enthalpies (of metal halides, carbonyls and RuO₄), all four methods put the way from the gaseous precursor to the film too far uphill, by a mean 1.6 to 1.9 eV a molecule (47% to 57% of the mean size). Their spread doesn't show this error, and how it's shared among the steps is unknown."], "members": [{"member": "NiAl(100)", "rev-vdW-DF2": -0.21, "r²SCAN+rVV10": -0.15, "optB88-vdW": -0.24, "RPBE": -0.16}, {"member": "NiAl(110)", "rev-vdW-DF2": -0.33, "r²SCAN+rVV10": -0.49, "optB88-vdW": -0.22, "RPBE": -0.07}, {"member": "Ni₂Al₃(10-11)", "rev-vdW-DF2": 0.28, "r²SCAN+rVV10": 0.47, "optB88-vdW": 0.28, "RPBE": 0.55}], "agreement": {"margin": 0.05, "all methods but RPBE": {"on_each_member's_sign": {"agree": 3, "disagree": 0}, "on_each_pair's_order": {"agree": 2, "disagree": 0, "too_close_to_tell": 1}}, "all methods": {"on_each_member's_sign": {"agree": 3, "disagree": 0}, "on_each_pair's_order": {"agree": 2, "disagree": 1}}, "r²SCAN+rVV10 against rev-vdW-DF2": {"on_each_member's_sign": {"agree": 3, "disagree": 0}, "on_each_pair's_order": {"agree": 3, "disagree": 0}, "mean_difference": 0.03, "mean_absolute_difference_as_percent_of_the_mean_size": 50.0, "mean_absolute_difference_in_changes_between_members_as_percent_of_their_mean_size": 57.4}, "optB88-vdW against rev-vdW-DF2": {"on_each_member's_sign": {"agree": 3, "disagree": 0}, "on_each_pair's_order": {"agree": 2, "disagree": 0, "too_close_to_tell": 1}, "mean_difference": 0.0267, "mean_absolute_difference_as_percent_of_the_mean_size": 17.1, "mean_absolute_difference_in_changes_between_members_as_percent_of_their_mean_size": 23.0}, "RPBE against rev-vdW-DF2": {"on_each_member's_sign": {"agree": 3, "disagree": 0}, "on_each_pair's_order": {"agree": 2, "disagree": 1}, "mean_difference": 0.193, "mean_absolute_difference_as_percent_of_the_mean_size": 70.7, "mean_absolute_difference_in_changes_between_members_as_percent_of_their_mean_size": 36.1}}}, {"quantity": "the barrier, as the rise from the reactants to the highest of them, the top and the products, in eV", "methods_and_checks": ["Plane-wave PAW DFT. rev-vdW-DF2 made the structures and vibrations, from starts that learned potentials proposed, and r²SCAN+rVV10, optB88-vdW and RPBE are single points on those structures. optB88-vdW is close kin to rev-vdW-DF2, so their agreement shows little, and RPBE has no dispersion, so it binds large fragments too weakly. A star marks what is adsorbed. Each fragment is alone in its cell on a clean face, where a film that grows is crowded and rough. Energies are electronic, with no zero-point energy unless they say so. Against 15 barriers of small molecules on Ru, Rh, Ir and NiAl, derived from measurements (three are those of functionals that match molecular beams, one of them RPBE), the mean absolute error was 0.41 eV (46% of the mean size) in rev-vdW-DF2, 0.50 (55%) in r²SCAN+rVV10, 0.35 (39%) in optB88-vdW and 0.16 (18%) in RPBE. On average rev-vdW-DF2 put the 7 from the gas 0.56 eV (77%) too low, the 5 splittings on the surface 0.29 eV (31%) too low and the 3 recombinations 0.28 eV (22%) too high. In rev-vdW-DF2, 29 differences between them of over 0.2 eV (0.87 on average) were 58% off, and 86% had the right sign. So rev-vdW-DF2 missed our pass mark (0.2 eV and 25%, with differences under 50% off and 85% right in sign). RPBE met it. Trends between faces are barely tested. No measured case had a halogen, a precursor or a large ligand, or was on Mo or a silicide. In all 26 whole reactions that were checked against tabulated enthalpies (of metal halides, carbonyls and RuO₄), all four methods put the way from the gaseous precursor to the film too far uphill, by a mean 1.6 to 1.9 eV a molecule (47% to 57% of the mean size). Their spread doesn't show this error, and how it's shared among the steps is unknown."], "members": [{"member": "NiAl(100)", "note": "Further bonds part past its top. ", "rev-vdW-DF2": 0.48, "r²SCAN+rVV10": 0.47, "optB88-vdW": 0.45, "RPBE": 0.71}, {"member": "NiAl(110)", "note": "On the lowest proposed path DFT couldn't converge this step's saddle, so the barrier is only an estimate, which may be too high or too low. Further bonds part past its top. ", "r²SCAN+rVV10": 0.26, "optB88-vdW": 0.39, "RPBE": 0.83}, {"member": "Ni₂Al₃(10-11)", "note": "Further bonds part past its top. ", "rev-vdW-DF2": 1.08, "r²SCAN+rVV10": 1.3, "optB88-vdW": 1.08, "RPBE": 1.47}]}]}